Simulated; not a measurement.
{"formula": "ReAlSi", "space_group": "P4/nmm", "property": "spin–orbit splittings at the band edges", "method": {"name": "r²SCAN with spin–orbit coupling", "program": "dft", "known_error": "In our tests on 11 semiconductors with no atom heavier than tellurium, r²SCAN's split-off energies were typically 5% under the measured ones (in Carrier and Wei, arXiv:cond-mat/0403409), while its gaps are usually too narrow, and its spin splittings have had only one test against measurement (Sakano et al., arXiv:1205.3005)."}, "notes": ["The bands, and so the gap, were made self-consistent with spin–orbit coupling, with no atom moved.", "The crystal has an inversion, which with time reversal keeps every level twofold, so no band's spins are split.", "Coordinates of k are in the reciprocal axes of the conventional cell.", "The remaining notes are on the crystal's structure and ground state.", "In an intermetallic compound, boride, carbide or silicide of a transition metal, the gap in r²SCAN can be too wide as well as too narrow."], "structure": {"origin_choice": 2, "cell": {"a": 3.174, "c": 8.043}, "sites": [["Re", "2c", 0.25, 0.25, 0.2314], ["Al", "2c", 0.25, 0.25, 0.5896], ["Si", "2c", 0.25, 0.25, 0.9152]], "relaxed_in": "r²SCAN", "starting_structure": "a calculated one from the Open Quantum Materials Database"}, "values": {"r²SCAN_gap_without_the_coupling_eV": 0.57, "r²SCAN_gap_with_the_coupling_eV": 0.49, "valence_top_at": "Γ", "conduction_bottom_at": "near k = (0.22, 0.22, 0)", "valence_spin_splitting_meV": 0, "valence_spin_splitting_coefficient_α_eV_Å": 0, "conduction_spin_splitting_meV": 0, "conduction_spin_splitting_coefficient_α_eV_Å": 0}, "ground_state": {"method": "r²SCAN", "program": "dft", "energy_above_hull_meV_per_atom": 0, "magnetic_order": "none"}, "notes_on_the_results": {"notes": ["Without the coupling, neither edge is a threefold level that lies clear of the other bands, so no split-off energy is given."]}, "run_times": {"this_property": ["r²SCAN+SOC single point with band energies (6 atoms, 196 k-points, with a search for the band edges over many further k-points): 3 s on 16 vCPUs (AMD EPYC)."]}}